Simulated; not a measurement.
{"formula": "TlBi(CO3)2", "space_group": "C2/c", "property": "electric field gradients and quadrupole couplings", "method": {"name": "r²SCAN", "program": "dft", "known_error": "In our tests on 74 crystals, 83 quadrupole couplings of various elements lay typically 10% from the measured ones, and within 25% four times in five, though small ones can be far off."}, "notes": ["The gradients are for atoms at rest. Vzz is the tensor's principal value of largest size. A coupling is the size of eQVzz/h, for the isotope's tabulated quadrupole moment Q (Stone, IAEA, INDC(NDS)-0833, 2021, and for Bi arXiv:2503.19488). A site's number counts its element's sites in the structure's order. The gradients are calculated with harder PAW data than usual, which can change the gradients at elements other than Bi by about a tenth.", "Spin–orbit coupling is left out, which can move the gradients at and beside Tl and Bi. In our tests it moved some heavy elements' by next to nothing, and Bi's in Bi₂Se₃ by over half.", "The remaining notes are on the crystal's structure and ground state.", "With spin–orbit coupling a gap in r²SCAN is usually too narrow, so it needn't be nearer the real one than the gap without."], "values": {"sites": {"Tl": {"Vzz_1e21_V_per_m2": -6.19, "asymmetry": 0.14}, "Bi": {"Vzz_1e21_V_per_m2": 19.8, "asymmetry": 0.51, "Vzz_axis": "at 76° to its shortest bond (to O)", "isotope": "209Bi", "quadrupole_coupling_size_MHz": 202, "highest_NQR_line_MHz": 33.0}, "C": {"Vzz_1e21_V_per_m2": 3.73, "asymmetry": 0.41}, "O1": {"Vzz_1e21_V_per_m2": 11.5, "asymmetry": 0.4, "isotope": "17O", "quadrupole_coupling_size_MHz": 7.13, "highest_NQR_line_MHz": 2.08}, "O2": {"Vzz_1e21_V_per_m2": -13.1, "asymmetry": 0.78, "isotope": "17O", "quadrupole_coupling_size_MHz": 8.11, "highest_NQR_line_MHz": 2.22}, "O3": {"Vzz_1e21_V_per_m2": 10.5, "asymmetry": 0.57, "isotope": "17O", "quadrupole_coupling_size_MHz": 6.5, "highest_NQR_line_MHz": 1.85}}}, "structure": {"cell": {"a": 9.013, "b": 9.709, "c": 7.256, "beta": 113.35}, "sites": [["Tl", "4e", 0, 0.1174, 0.25], ["Bi", "4e", 0, 0.595, 0.25], ["C", "8f", 0.2262, 0.3869, 0.265], ["O", "8f", 0.0807, 0.3927, 0.1191], ["O", "8f", 0.1786, 0.2107, 0.717], ["O", "8f", 0.2402, 0.0116, 0.6091]], "relaxed_in": "r²SCAN", "starting_structure": "a calculated one from the Alexandria database"}, "ground_state": {"method": "r²SCAN", "program": "dft", "energy_above_hull_meV_per_atom": 5, "magnetic_order": "none"}, "notes_on_the_results": {"notes": ["By Löwdin's projections, Bi's p orbital along the axis of Vzz holds 0.43 electrons, and the two across it 0.48 each on average. These counts move charge from anions to cations, so they compare only between sites with like neighbours, and to about 0.03 electron. In our tests an imbalance of under 0.2 electron followed the gradient poorly.", "The remaining notes are on the crystal's structure and ground state.", "Without spin–orbit coupling, a wide gap in r²SCAN of an oxide of Bi is typically within about 10% of the measured edge of absorption."]}, "run_times": {"this_property": ["r²SCAN single point with electric field gradients (20 atoms, 144 k-points, 800 eV cutoff): 12 s on 16 vCPUs (AMD EPYC).", "r²SCAN single point (20 atoms, 144 k-points): 7 s on 16 vCPUs (AMD EPYC).", "Together these used 5.1 vCPU-minutes."]}}